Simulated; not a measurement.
{"formula": "CaZrO3", "space_group": "Pnma", "property": "spin–orbit splittings at the band edges", "method": {"name": "r²SCAN with spin–orbit coupling", "program": "dft", "known_error": "In our tests on 11 semiconductors with no atom heavier than tellurium, r²SCAN's split-off energies were typically 5% under the measured ones (in Carrier and Wei, arXiv:cond-mat/0403409), while its gaps are usually too narrow, and its spin splittings have had only one test against measurement (Sakano et al., arXiv:1205.3005)."}, "notes": ["The bands, and so the gap, were made self-consistent with spin–orbit coupling, with no atom moved.", "The crystal has an inversion, which with time reversal keeps every level twofold, so no band's spins are split.", "The remaining notes are on the crystal's structure and ground state.", "The gap in r²SCAN is typically 20 to 30% too narrow, by our tests."], "caution": "Some of these results are doubtful; see the notes after them.", "values": {"r²SCAN_gap_without_the_coupling_eV": 4.58, "r²SCAN_gap_with_the_coupling_eV": 4.57, "valence_top_at": "Γ", "conduction_bottom_at": "Γ", "valence_spin_splitting_meV": 0, "valence_spin_splitting_coefficient_α_eV_Å": 0, "conduction_spin_splitting_meV": 0, "conduction_spin_splitting_coefficient_α_eV_Å": 0}, "structure": {"cell": {"a": 5.77, "b": 8.013, "c": 5.579}, "sites": [["Ca", "4c", 0.0516, 0.25, 0.4861], ["Zr", "4a", 0, 0, 0], ["O", "4c", 0.4583, 0.25, 0.6079], ["O", "8d", 0.2002, 0.5573, 0.6976]], "relaxed_in": "r²SCAN", "starting_structure": "a measured one from the Crystallography Open Database"}, "ground_state": {"method": "r²SCAN", "program": "dft", "energy_above_hull_meV_per_atom": 0, "magnetic_order": "none"}, "notes_on_the_results": {"notes": ["Without the coupling, the valence edge at Γ has three levels within 119 meV. With it, the second pair of levels there lies 68 meV lower than the first, and the third 140 meV lower. The closest fit to one threefold level has a split-off energy of 65 meV. That doesn't count as a value, since without the coupling another level lies only 80 meV beyond them, and may be among those pairs.", "Without the coupling, the conduction edge at Γ has three levels within 160 meV. With it, the second pair of levels there lies 134 meV higher than the first, and the third 190 meV higher. The closest fit to one threefold level has a split-off energy of 71 meV, with the reverse of the coupling's sign in p orbitals. That doesn't count as a value, since unrelated levels can fit an energy so far under their spread by chance.", "The remaining notes are on the crystal's structure and ground state.", "Learned potentials relaxed some other structures of this formula and put them higher, and DFT didn't calculate them, so one may still be lower."]}, "run_times": {"this_property": ["r²SCAN+SOC single point with band energies (20 atoms, 36 k-points, with a search for the band edges): 5.6 min on 16 vCPUs (Intel Xeon)."]}}